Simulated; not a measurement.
{"formula": "La2Pd3PtZn4", "space_group": "P-4m2", "property": "electric field gradients and quadrupole couplings", "method": {"name": "r²SCAN", "program": "our DFT code", "known_error": "These runs use's own PAW data, which differ from the ground state's."}, "notes": ["The gradients are for atoms at rest. Vzz is the tensor's principal value of largest size. A coupling is the size of eQVzz/h, for the isotope's tabulated quadrupole moment Q (Stone, IAEA, INDC(NDS)-0833, 2021). A site's number counts its element's sites in the structure's order.", "Spin–orbit coupling is left out, which can move the gradients at and beside Pt. In our tests it moved some heavy elements' by next to nothing, and Bi's in Bi₂Se₃ by over half.", "We haven't compared a gradient at Pt with measurement, so the known error doesn't cover it."], "caution": "Some of these results are doubtful; see the notes after them.", "structure": {"cell": {"a": 4.291, "c": 10.467}, "sites": [["La", "2g", 0, 0.5, 0.2428], ["Pd", "1a", 0, 0, 0], ["Pd", "2g", 0, 0.5, 0.6315], ["Pt", "1b", 0.5, 0.5, 0], ["Zn", "1c", 0.5, 0.5, 0.5], ["Zn", "1d", 0, 0, 0.5], ["Zn", "2g", 0, 0.5, 0.871]], "relaxed_in": "r²SCAN", "starting_structure": "a calculated one from the Alexandria database"}, "values": {"sites": {"La": {"Vzz_1e21_V_per_m2": -1.57, "asymmetry": 0.45, "isotope": "139La", "quadrupole_coupling_size_MHz": 7.84, "highest_NQR_line_MHz": 1.64}, "Pd1": {"Vzz_1e21_V_per_m2": 8.29, "asymmetry": 0.0, "isotope": "105Pd", "quadrupole_coupling_size_MHz": 132, "highest_NQR_line_MHz": 39.7}, "Pd2": {"Vzz_1e21_V_per_m2": -5.94, "asymmetry": 0.02, "isotope": "105Pd", "quadrupole_coupling_size_MHz": 94.7, "highest_NQR_line_MHz": 28.4}, "Pt": {"Vzz_1e21_V_per_m2": 10.5, "asymmetry": 0.0, "Vzz_axis": "along c"}, "Zn1": {"Vzz_1e21_V_per_m2": 0.45, "asymmetry": 0.0, "isotope": "67Zn", "quadrupole_coupling_size_MHz": 1.33, "highest_NQR_line_MHz": 0.4}, "Zn2": {"Vzz_1e21_V_per_m2": null}, "Zn3": {"Vzz_1e21_V_per_m2": -4.27, "asymmetry": 0.77, "isotope": "67Zn", "quadrupole_coupling_size_MHz": 12.6, "highest_NQR_line_MHz": 3.46}}}, "ground_state": {"method": "r²SCAN", "program": "our DFT code", "energy_above_hull_meV_per_atom": 45, "magnetic_order": "none"}, "notes_on_the_results": {"notes": ["In 10²¹ V/m², Vzz comes out as +0.22 (asymmetry 0.00) at Zn2. That isn't given as a value, since it changes much with the k-points.", "By Löwdin's projections in our DFT code, Pt's d orbitals hold 9.21 electrons, and dxy + dx²−y² − (dxz + dyz)/2 − dz² is −0.02, with z along the axis of Vzz. These counts move charge from anions to cations, so they compare only between sites with like neighbours, and to about 0.03 electron. A positive imbalance makes Vzz more positive, but uneven p orbitals, which aren't counted, often outweigh it.", "The gradient at Pd1, Pd2 and Pt is what is left of large parts that cancel. In our repeats of gradients over 0.3 × 10²¹ V/m² that passed our other checks, our DFT code's and VASP's sizes differed by over a quarter at 3 of 36 sites of Pd.", "At La, Pd1, Pd2, Zn1 and Zn3, a coarser mesh of k-points may change the gradient by up to a quarter, or by 0.04 × 10²¹ V/m² where it is small."]}, "run_times": {"this_property": ["Our DFT code, r²SCAN single point with electric field gradients (10 atoms, 2,000 k-points): 3.6 min on 4 vCPUs (Intel Xeon).", "Our DFT code, r²SCAN single point with electric field gradients on a coarser k-mesh as a check (10 atoms, 968 k-points): 1.7 min on 4 vCPUs (Intel Xeon).", "Our DFT code, r²SCAN single point (10 atoms, 432 k-points): 47 s on 4 vCPUs (Intel Xeon).", "Together these used 24 vCPU-minutes."]}}